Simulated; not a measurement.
{"formula": "K3Cr(CO3)(PO4)", "space_group": "P2_1/m", "property": "effective masses", "method": {"name": "r²SCAN+U without spin–orbit coupling or phonons, as the bare bands' conductivity masses, averaged over each edge's carriers at 300 K", "program": "The DFT code and BoltzTraP2 26.3.1"}, "notes": ["A carrier's mass is the harmonic mean over directions.", "The distance to the next band is the least at one k-point, among the states within 0.1 eV of the edge.", "A density-of-states mass is that of one band with both spins which would hold as many carriers.", "The moments are held in their order, which a real crystal may have lost at 300 K. Another order, even of nearly the same energy, can halve or double a heavy mass.", "Values are capped at 50 mₑ. A heavier mass is only rough, and the interpolation's noise can make it far too light.", "These masses can depend strongly on the U, and with the same U two codes differed by a quarter in one of our tests. Real carriers in such a crystal may hop as small polarons, which are left out.", "Coordinates of k are in the reciprocal axes of the conventional cell.", "The remaining notes are on the crystal's structure and ground state.", "In our tests on oxides, the gap in r²SCAN with a U missed measured ones by 0.5 eV on average, and was about as often too wide as too narrow.", "r²SCAN+U can choose the wrong magnetic order, or give one to a crystal that really has none."], "caution": "Some of these results are doubtful; see the notes after them.", "values": {"electron_mass_mₑ": 2.0, "electron_masses_by_direction_mₑ": {"along b": 0.68, "along [101]": 40, "at 28° from a": "over 50"}, "electron_density_of_states_mass_mₑ": 3.6, "effective_density_of_conduction_states_at_300_K_per_cm3": 1.7e+20, "conduction_bottom_at": "Γ", "distance_to_the_next_conduction_band_of_its_spin_eV": 0.21, "distance_to_the_conduction_bottom_of_the_other_spin_eV": 0.71, "hole_mass_mₑ": 11, "hole_masses_by_direction_mₑ": {"along a": 5.8, "along b": 11, "normal to the ab plane": "over 50"}, "hole_density_of_states_mass_mₑ": 8.8, "effective_density_of_valence_states_at_300_K_per_cm3": 6.6e+20, "valence_top_at": "near k = (0.5, 0.43, 0)", "distance_to_the_next_valence_band_of_its_spin_eV": 0.0, "distance_to_the_valence_top_of_the_other_spin_eV": 2.54}, "structure": {"cell": {"a": 5.647, "b": 6.63, "c": 9.85, "beta": 91.88}, "sites": [["K", "2e", 0.2412, 0.25, 0.0772], ["K", "4f", 0.2419, 0.5106, 0.7257], ["Cr", "2e", 0.7506, 0.25, 0.6457], ["C", "2e", 0.7283, 0.25, 0.9225], ["P", "2e", 0.2952, 0.25, 0.4213], ["O", "2e", 0.1292, 0.25, 0.5399], ["O", "2e", 0.5194, 0.25, 0.8676], ["O", "2e", 0.5601, 0.25, 0.4689], ["O", "2e", 0.7617, 0.25, 0.0518], ["O", "2e", 0.9098, 0.25, 0.8433], ["O", "4f", 0.2534, 0.0625, 0.3285]], "relaxed_in": "r²SCAN+U (U = 1 eV on Cr)", "starting_structure": "a calculated one from the Materials Project"}, "ground_state": {"method": "r²SCAN+U", "program": "dft", "energy_above_hull_meV_per_atom": 66, "magnetic_order": "ferromagnetic", "kind_of_order_is_decided_in_this_method": false}, "notes_on_the_results": {"notes": ["Electrons, whose edge lies at Γ: 0.68 mₑ along b, 40.4 along [101] and 200 at 28° from a, with a harmonic mean of 2.00. Their density-of-states mass, that of one band with both spins which would hold as many carriers as all their valleys do, is 3.64 mₑ. At the edge's own wavevector, the next band of its spin lies 0.26 eV higher. Among the states within 0.1 eV of the edge, that vertical distance falls to about 0.21 eV. The other spin's edge lies about 0.71 eV higher.", "Holes, whose edge lies at a point near k = (0.5, 0.43, 0): 5.83 mₑ along a, 10.8 along b and 920 normal to the ab plane, with a harmonic mean of 11.3. Their density-of-states mass, that of one band with both spins which would hold as many carriers as all their valleys do, is 8.81 mₑ. At the edge's own wavevector, the next band of its spin lies 0.01 eV lower. Among the states within 0.1 eV of the edge, that vertical distance falls to zero. The other spin's edge lies about 2.54 eV lower.", "The gap of these bands, 2.14 eV, is well under HSE06's, 4.01, but HSE06 can overstate the gaps of such compounds, so either may be the nearer.", "The remaining notes are on the crystal's structure and ground state.", "The magnetic order is undecided, since the lowest states are too close to rank with confidence.", "The gap depends on the order: in r²SCAN+U and on the same k-points, another state, with opposed spins and no net moment, has a gap that is 0.34 eV wider."], "on_the_method": {"known_error": "We have no test on magnets or on bands as narrow as its holes', whose masses depend strongly on the functional and the U, and whose real carriers often hop as small polarons."}}, "run_times": {"this_property": ["r²SCAN+U single point with band energies, 6 runs (26 atoms, 120 k-points, spin-polarised): from 23 s (bands at 1 k-point) to 1.9 min (bands at 320 k-points) on 16 vCPUs (Intel Xeon), summing to 6.3 min.", "BoltzTraP2, band interpolation and Boltzmann transport (26 atoms, 4 bands, 557 irreducible k-points): 4 s on 4 vCPUs (AMD EPYC).", "Together these used 1.7 vCPU-hours."]}}